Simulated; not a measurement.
{"formula": "Hf3SiO8", "space_group": "P-43m", "property": "electronic permittivity and Born charges", "method": {"name": "HSE06 perturbation theory, with the ions held, on the structure from r²SCAN", "program": "dft", "known_error": "In our tests of HSE06 on 19 crystals without moments, the electronic permittivity was typically 2% from the measured one, and at worst 35% too low."}, "notes": ["The indices and the reflectance, at normal incidence, hold well below the gap and above the vibrations, and the polarisability is by Clausius and Mossotti's relation.", "Tensors have x along a and y in the plane of a and b, and a Born tensor is that of the atom at its site's listed position, with a row for each direction of the field. An element's sites are numbered in the structure's order.", "The structure's stability wasn't tested in HSE06.", "The values leave out spin–orbit coupling.", "The remaining notes are on the crystal's structure and ground state.", "The gap in r²SCAN is typically 20 to 30% too narrow, by our tests."], "values": {"electronic_permittivity": 4.17, "refractive_index": 2.04, "principal_refractive_indices": [2.043, 2.043, 2.043], "birefringence": 0.0, "reflectance_below_the_gap": 0.117, "electronic_polarisability_Å3_per_formula_unit": 15.3, "electronic_permittivity_tensor": [[4.17, 0, 0], [0, 4.17, 0], [0, 0, 4.17]], "born_charges_e": [{"site": "Hf", "mean": 5.19, "tensor": [[6.27, 0, 0], [0, 4.65, 0], [0, 0, 4.65]]}, {"site": "Si", "mean": 3.77}, {"site": "O1", "mean": -2.27, "tensor": [[-2.27, -0.18, -0.18], [-0.18, -2.27, -0.18], [-0.18, -0.18, -2.27]]}, {"site": "O2", "mean": -2.56, "tensor": [[-2.56, 0.53, 0.53], [0.53, -2.56, 0.53], [0.53, 0.53, -2.56]]}]}, "structure": {"cell": {"a": 4.998}, "sites": [["Hf", "3c", 0, 0.5, 0.5], ["Si", "1a", 0, 0, 0], ["O", "4e", 0.193, 0.193, 0.193], ["O", "4e", 0.6957, 0.6957, 0.6957]], "relaxed_in": "r²SCAN", "starting_structure": "a calculated one from the Alexandria database"}, "ground_state": {"method": "r²SCAN", "program": "dft", "energy_above_hull_meV_per_atom": 69, "magnetic_order": "none"}, "run_times": {"this_property": ["HSE06 single point (12 atoms, 3×3×3 k-mesh): 9 s on 16 vCPUs (AMD EPYC).", "HSE06 DFPT permittivity and Born charges with their ground state (12 atoms, 3×3×3 k-mesh, 4×4×4 k-mesh for the field's response in a reduced basis, 3×3×3 k-mesh for the exact exchange in that response): 2.9 min on 16 vCPUs (AMD EPYC).", "Together these used 48 vCPU-minutes."]}}